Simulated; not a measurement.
{"what": "The least recoil energy that knocks Cl off a surface, as in sputtering and in the ion step of plasma atomic layer etching", "surface": "bare Ge(100), with buckled dimers (p(2×2)), then modified (added HCl: 4 in the cell, or 3.1 per nm²)", "kick": "It's given to the Cl atom, along the outward normal.", "series": "Other records change the material, its ending, the modifier, its coverage, the kicked atoms or the angle.", "method": "Born–Oppenheimer molecular dynamics in plane-wave PAW DFT, with r²SCAN in VASP, a cutoff of 400 eV and no dipole correction. It has a shifted 2×2 mesh, Gaussian smearing of 0.08 eV, whose free energy it follows, and the PAW files Cl, Ge and H.", "search": "The kicked atoms are given one common velocity, and the rest start still, at 0 K. Velocity Verlet moves them on VASP's forces, with no thermostat and a time step that keeps each move under about 0.1 Å. As bonds stretch, the electrons are solved again from spin-polarised starts, and a lower state is taken. A trial near the threshold then goes back to about where that state became the lower. The energy that it still gains is added to the outward motion of the kicked atoms and their ligands. A trial ends once the leading atom has turned back, or has come clear, with whatever it carries, by 2.5 Å more than the covalent radii's sum and at least 4 Å, or by 0.8 Å less once it's over the whole slab and pulled by under 0.2 eV/Å. One that does neither in 1.6 ps or 700 steps, or that nears the slab's next image, counts as not leaving. One that is clear counts as leaving if it has energy to spare. That is its kinetic energy along the normal, less the binding that remains and the numerical drift of the total energy, of which a hot molecule, or one with atoms that weren't kicked, is charged only its rise's share. The binding comes from the slab and the fragment calculated apart, each neutral and as it stands. Kicks are tried until one that takes it off and one that doesn't lie within 6%. That assumes that a stronger kick never does less, which can fail where the atom runs into others or can take them with it. Where that seemed likely, a weaker kick was tried too.", "limits": "This is one site and one direction, and counts only the first flight. What leaves is taken to be neutral, and the electrons stay in their lowest state that was found. Their total spin is free to change, which a real flight may be too quick for, and would then cost more. There are no vibrations, which would spread the threshold, and no spin–orbit coupling, which would lower it for a heavy open-shell atom. It isn't the ion energy at which sputtering begins, since an ion passes on only part of its energy, and that has to be turned outwards.", "check_against_measurements": "Three thresholds in r²SCAN were checked against electron-beam damage. A threshold's largest part is the energy to free an atom, which was checked by 24 elements' cohesive energies, without zero-point or spin–orbit terms. In r²SCAN those are a mean of 0.36 eV (6%) off, and the differences between elements 0.51 eV (25%), of which 94% have the right sign. The three thresholds meet the marks that were set beforehand, but those differences miss theirs, of 20%, so a comparison between elemental solids is rough. Its bonds to other elements weren't checked.", "slab": "Cl₄Ge₅₆H₂₀, over 128 Å². The slab was cut from the bulk crystal, with 7 atomic layers and an H-capped back. The lowest 2 layers and their H are held. Of the surface before its modification: The p(2×2) buckling stands in for the real face's closely related c(4×2). The modified layer is the lowest, in r²SCAN+rVV10 in our DFT code, of those that learned potentials proposed after 10,538 trial structures. A plasma leaves a layer that is less ordered, and often thicker. Its lattice is r²SCAN+rVV10's, from our DFT code. Its free atoms were relaxed in r²SCAN in VASP, to a largest force of 0.04 eV/Å.", "threshold_in_r²SCAN": {"eV": 3.96, "between_eV": [3.84, 4.051], "found": "where the spare energy vanishes, by interpolation", "the_Cl_leaves_just_above_it_as": "Cl", "ratio_to_the_frozen_removal_energy": 1.09}, "the_kicked_atoms": {"about": "In r²SCAN, before the kick. Bonds are judged by distance, up to 1.25 times the covalent radii's sum, but none is counted between a compound's cations, and only one for an H on a non-metal. Bader's charges scatter by about 0.1 e between like atoms, and divide a bond between the host's own atoms unreliably.", "kicked_mass_Da": 35.5, "depth_of_the_Cl_under_the_highest_atom_Å": 0.0, "bonds_to_the_rest_Å": {"Cl–Ge": [2.19]}, "Bader_charges_e": {"the_kicked_Cl": -0.53, "mean_of_the_atoms_that_hold_it": {"Ge": 0.45}}, "the_slab's_gap_on_these_k_points_eV": 1.42}, "frozen_removal_energy": {"about": "The energy to take the kicked atoms far away with every atom frozen, theirs and the slab's, as single points on the r²SCAN structure. The slab and the free atoms are each neutral, and each the lowest that a few starting spins led to. The other methods start from r²SCAN's electronic states, and only rVV10 has long-range dispersion. Nothing relaxes, so it's more than a desorption energy.", "eV": {"r²SCAN": 3.63, "r²SCAN+rVV10": 3.72, "PBEsol": 3.88, "RPBE": 3.4, "HSE06": 3.63}, "the_methods": "agree that it costs energy", "spread_eV": 0.48, "spread_%_of_r²SCAN's": 13.2, "moments_in_r²SCAN_μB": {"free Cl": 1, "the slab that is left": 1.0}}, "trials_in_r²SCAN": [{"kick_eV": 3.84, "outcome": "Cl comes clear, but would fall back", "after_fs": 126, "steps_calculated": 58, "highest_rise_Å": 2.81, "kinetic_energy_along_the_normal_eV": 0.22, "binding_that_remains_eV": 0.36, "spare_eV": -0.14, "gained_by_changes_of_spin_state_eV": 0.03, "drift_of_the_total_energy_%_of_the_kick": 0.2}, {"kick_eV": 4.051, "outcome": "Cl leaves", "after_fs": 108, "steps_calculated": 50, "highest_rise_Å": 2.83, "kinetic_energy_along_the_normal_eV": 0.47, "binding_that_remains_eV": 0.34, "spare_eV": 0.11, "gained_by_changes_of_spin_state_eV": 0.04, "drift_of_the_total_energy_%_of_the_kick": 0.3}, {"kick_eV": 5.381, "outcome": "Cl leaves", "after_fs": 69, "steps_calculated": 34, "highest_rise_Å": 2.78, "kinetic_energy_along_the_normal_eV": 1.93, "binding_that_remains_eV": 0.35, "spare_eV": 1.56, "gained_by_changes_of_spin_state_eV": 0.02, "drift_of_the_total_energy_%_of_the_kick": 0.4}], "the_slowest_flight_that_left": {"about": "In r²SCAN, after the kick of 4.051 eV. The rise, the kinetic energy and the pull are along the normal, for the centre of mass of the kicked atoms with any ligands that hung on them, less any that have broken away. Their moment is that within the PAW spheres, which hold only part of it.", "columns": ["fs", "rise_Å", "kinetic_energy_eV", "the_cell's_potential_energy_eV", "pull_back_eV_per_Å", "moment_μB"], "rows": [[13.11, 0.58, 3.09, 0.94, 2.24, 0.0], [26.3, 1.07, 2.06, 1.88, 1.88, 0.0], [41.7, 1.54, 1.31, 2.56, 1.4, 0.0], [61.5, 2.0, 0.83, 3.03, 0.75, 0.38], [87.9, 2.5, 0.55, 3.33, 0.34, 0.45]], "hardest_pull_eV_per_Å": 2.24, "at_a_rise_of_Å": 0.58, "as_Cl_comes_clear": {"angle_from_the_normal_deg": 20, "kinetic_energy_of_its_sideways_motion_eV": 0.06, "kinetic_energy_of_the_slab_eV": 0.13, "largest_move_of_an_atom_of_the_slab_Å": 0.38}}, "least_energy_of_a_particle_that_could_give_the_kick": {"about": "By the kinematics of one elastic head-on collision, from the r²SCAN threshold. They hold only for one direct hit from behind the atom, as by an electron that has crossed a thin foil, and aren't thresholds for a plasma's ions.", "an_ion_eV": {"He": 10.9, "Ne": 4.28, "Ar": 3.97, "Kr": 4.74, "Xe": 5.91}, "an_electron_keV": 60.4}, "tests_of_the_method": {"The frozen removal energy in r²SCAN on a Γ-centred 3×3 mesh": {"eV": 3.63, "difference_eV": 0.0, "difference_%": 0.0}}, "structure": {"about": "In Å, with atoms counted from 0.", "cell": [[11.313, 0.0, 0.0], [0.0, 11.313, 0.0], [0.0, 0.0, 25.2]], "symbols": ["Ge", "Ge", "Ge", "Ge", "Ge", "Ge", "Ge", "Ge", "Ge", "Ge", "Ge", "Ge", "Ge", "Ge", "Ge", "Ge", "H", "H", "H", "H", "H", "H", "H", "H", "H", "H", "H", "H", "H", "H", "H", "H", "Ge", "Ge", "Ge", "Ge", "Ge", "Ge", "Ge", "Ge", "Ge", "Ge", "Ge", "Ge", "Ge", "Ge", "Ge", "Ge", "Ge", "Ge", "Ge", "Ge", "H", "Cl", "H", "Cl", "Ge", "Ge", "Ge", "Ge", "Ge", "Ge", "Ge", "Ge", "Ge", "Ge", "Ge", "Ge", "Ge", "Ge", "Ge", "Ge", "Ge", "Ge", "Ge", "Ge", "H", "Cl", "H", "Cl"], "positions": [[8.485, 5.657, 2.938], [0.0, 8.485, 2.938], [8.485, 0.0, 2.938], [0.0, 2.828, 2.938], [2.828, 5.657, 2.938], [5.657, 8.485, 2.938], [2.828, 0.0, 2.938], [5.657, 2.828, 2.938], [9.899, 4.243, 4.352], [1.414, 7.071, 4.352], [9.899, 9.899, 4.352], [1.414, 1.414, 4.352], [4.243, 4.243, 4.352], [7.071, 7.071, 4.352], [4.243, 9.899, 4.352], [7.071, 1.414, 4.352], [7.63, 4.815, 2.007], [9.34, 6.498, 2.007], [0.842, 9.34, 2.007], [10.472, 7.63, 2.007], [7.648, 10.459, 2.0], [9.322, 0.855, 2.0], [10.459, 1.992, 2.0], [0.855, 3.665, 2.0], [1.992, 4.802, 2.0], [3.665, 6.511, 2.0], [4.802, 7.648, 2.0], [6.511, 9.322, 2.0], [1.974, 10.472, 2.007], [3.683, 0.842, 2.007], [4.815, 1.974, 2.007], [6.498, 3.683, 2.007], [0.02, 5.637, 5.762], [2.85, 8.464, 5.76], [11.293, 0.022, 5.762], [2.805, 2.851, 5.761], [1.414, 4.242, 7.256], [4.242, 7.072, 7.256], [1.416, 9.899, 7.092], [4.241, 1.416, 7.092], [2.829, 5.657, 8.719], [5.656, 8.486, 8.72], [2.829, 0.001, 8.464], [5.657, 2.829, 8.464], [4.332, 4.181, 10.024], [7.133, 6.983, 10.024], [4.18, 9.989, 10.024], [6.983, 1.476, 10.024], [6.169, 5.145, 11.32], [9.029, 7.942, 11.254], [5.145, 0.512, 11.32], [7.942, 3.372, 11.254], [5.807, 5.508, 12.771], [8.509, 2.803, 13.286], [5.508, 0.151, 12.772], [8.461, 8.514, 13.285], [-5.637, -0.02, 5.762], [-2.807, 2.807, 5.76], [5.636, -5.635, 5.762], [-2.851, -2.806, 5.761], [-4.243, -1.414, 7.256], [-1.415, 1.416, 7.256], [-4.241, 4.242, 7.092], [-1.415, -4.241, 7.092], [-2.828, 0.0, 8.719], [0.0, 2.829, 8.72], [-2.828, -5.656, 8.464], [0.001, -2.828, 8.464], [-1.325, -1.476, 10.024], [1.477, 1.326, 10.024], [-1.476, 4.332, 10.025], [1.326, -4.18, 10.024], [0.512, -0.511, 11.32], [3.373, 2.285, 11.254], [-0.511, -5.145, 11.321], [2.285, -2.285, 11.254], [0.15, -0.149, 12.771], [2.855, -2.852, 13.286], [-0.149, -5.505, 12.772], [2.805, 2.856, 13.286]], "held_atoms": [0, 1, 2, 3, 4, 5, 6, 7, 8, 9, 10, 11, 12, 13, 14, 15, 16, 17, 18, 19, 20, 21, 22, 23, 24, 25, 26, 27, 28, 29, 30, 31], "kicked_atoms": [53], "direction_of_the_kick": [0, 0, 1], "moves_of_over_0.2_Å_by_the_end_of_the_trial_at_4.051_eV": {"Ge 51": [0.05, -0.05, 0.38], "Cl 53": [-0.35, 0.35, 2.83]}}, "run_times": ["r²SCAN relaxation in VASP (80 atoms): 398 s on 32 vCPUs (AMD EPYC).", "single point in VASP (r²SCAN), 7 runs (79 to 80 atoms): 61 to 559 s each on 32 vCPUs (AMD EPYC, Intel Xeon).", "single points of a free atom or molecule in VASP, in several spin states (r²SCAN) (1 atoms): 31 s on 16 vCPUs (AMD EPYC).", "a leg of a r²SCAN trajectory in VASP, 5 runs (80 atoms): 1,289 to 4,884 s each on 32 vCPUs (AMD EPYC).", "single points in VASP (r²SCAN, r²SCAN+rVV10, PBEsol, RPBE), 2 runs (79 to 80 atoms): 171 to 231 s each on 32 vCPUs (AMD EPYC).", "single points of a free atom or molecule in VASP, in several spin states (r²SCAN, r²SCAN+rVV10, PBEsol, RPBE) (1 atoms): 41 s on 16 vCPUs (AMD EPYC).", "r²SCAN single point in VASP, with Bader's charges by critic2 (80 atoms): 96 s on 32 vCPUs (Intel Xeon).", "single points in VASP (r²SCAN, HSE06), 2 runs (79 to 80 atoms): 774 to 1,699 s each on 32 vCPUs (AMD EPYC).", "single points of a free atom or molecule in VASP, in several spin states (r²SCAN, HSE06) (1 atoms): 42 s on 16 vCPUs (Intel Xeon)."]}